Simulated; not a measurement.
{"formula": "Cs5USe5", "space_group": "C2/m", "property": "magnetic ground state among collinear orders", "method": {"name": "r²SCAN+rVV10", "program": "dft", "known_error": "On compounds of Ce, Yb and the actinides in our tests, it told rightly whether a magnet has a net moment or is an antiferromagnet in 29 of 41, and gave moments to 30 of 43 that have no magnetic order. Its competing phases and elements may have used any of our builds. Put on one zero, their energies agreed within 0.13 meV per atom in nine of ten, but about one magnetic run in fifty ended in another state."}, "notes": ["The moments are spins alone, and a site's is that within a sphere whose radius is about 0.4 of its atom's shortest bond.", "A label such as Se2 counts that element's sites, in the structure's order.", "The values with spin–orbit coupling rest on a further run, with no atom moved and the spins started along c. All the others leave it out. A small change in an actinide's spin doesn't show that the coupling matters little.", "A partly filled 5f shell has several states in r²SCAN, and a calculation can end in one that is up to 0.1 eV per atom above the lowest, with another gap and another ranking of the magnetic orders.", "The moments on uranium are the spins alone, without the orbital moment, which opposes the spin and is usually as large or larger. The real moments on uranium, and their order, may be quite different, or they may vanish.", "r²SCAN puts the filled 5f levels of uranium too high and the empty ones too low, so the real gap may be much wider than r²SCAN's.", "With spin–orbit coupling a gap in r²SCAN+rVV10 is usually too narrow, so it needn't be nearer the real one than the gap without."], "caution": "Some of these results are doubtful; see the notes after them.", "values": {"magnetic_order": "antiferromagnetic", "kind_of_order_is_decided_in_this_method": true, "net_moment_μB_per_formula_unit": 0.0, "site_moments_μB": {"U": [1.39, -1.39], "Se2": [0.06, -0.06], "Se3": [0.07, -0.07]}, "with_spin_orbit": {"sizes_of_spin_moments_μB": {"U": 1.26}}, "without_it_on_the_same_k_points": {"sizes_of_spin_moments_μB": {"U": 1.39}}, "list_of_orders": [{"order": "the ground state's order (spins opposed in all of the U–U pairs at 5.90 Å, all at 9.20 Å and half at 9.37 Å)", "energy_meV_per_magnetic_atom": -8.0}, {"order": "spins opposed in all of the U–U pairs at 5.90 Å, none at 9.20 Å and half at 9.37 Å", "energy_meV_per_magnetic_atom": -7.9}, {"order": "spins opposed in none of the U–U pairs at 5.90 Å, none at 9.20 Å and all at 9.37 Å", "energy_meV_per_magnetic_atom": -0.6}, {"order": "spins opposed in none of the U–U pairs at 5.90 Å, all at 9.20 Å and none at 9.37 Å", "energy_meV_per_magnetic_atom": -0.6}, {"order": "parallel spins", "energy_meV_per_magnetic_atom": 0}]}, "structure": {"cell": {"a": 17.779, "b": 5.902, "c": 9.199, "beta": 116.74}, "sites": [["Cs", "2a", 0, 0, 0], ["Cs", "4i", 0.2913, 0, 0.2428], ["Cs", "4i", 0.3433, 0, 0.7364], ["U", "2c", 0, 0, 0.5], ["Se", "2d", 0, 0.5, 0.5], ["Se", "4i", 0.1332, 0, 0.4217], ["Se", "4i", 0.1239, 0, 0.8172]], "relaxed_in": "r²SCAN+rVV10", "starting_structure": "a calculated one from the Alexandria database"}, "ground_state": {"method": "r²SCAN+rVV10", "program": "dft", "energy_above_hull_meV_per_atom": 65}, "notes_on_the_results": {"notes": ["By their coarse meshes of k-points, the list's energies can be several meV off.", "The crystal's relaxation moved far from the starting structure.", "Spins are opposed in all of the U–U pairs at 5.90 Å. The spins form alternating (1 1 −1) layers, 5.0 Å apart. The pairs that Se bridges at over 140° are U–Se–U at 5.90 Å (180°), all opposed.", "This is the lowest state found from 11 collinear starts. The list's distances and energies, per U, are from rougher runs with fewer k-points, on the structure relaxed from parallel spins. With the full k-points, and relaxed only where that promised a gain, this state lies 8.0 meV per U below parallel spins. Relaxing this order promised next to no gain, so its structure is the one to which the parallel start relaxed. The list leaves out further states, from −0.3 up.", "The ground state's band edges weren't searched for again with spin–orbit coupling, so its gap with that may be too wide."]}}